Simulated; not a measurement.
{"formula": "Tl2Sr(SeO4)2", "space_group": "R-3m", "property": "elastic stiffness", "method": {"name": "r²SCAN, from the stresses under strains of about 1% with the atoms relaxed, at 0 K", "program": "dft", "known_error": "In our tests of r²SCAN on semiconductors and insulators without moments, the bulk modulus was typically 6% from the measured one (167 crystals), and the shear modulus 4%, mostly too high (57)."}, "notes": ["The constants are the independent ones, in Voigt's notation, with x along a and y in the plane of a and b.", "The first three moduli are a polycrystal's, as Hill's means of Reuss's and Voigt's bounds, and they give the sound speeds and the Debye temperature. The hydrostatic bulk modulus is a single crystal's, in the limit of zero pressure. The minimum conductivity is Cahill's estimate of what vibrations alone would carry in the same solid fully disordered, at high temperature, and isn't the crystal's.", "An elastically stable crystal can still have unstable vibrations.", "The values leave out spin–orbit coupling.", "The remaining notes are on the crystal's structure and ground state.", "The gap in r²SCAN is typically 20 to 30% too narrow, by our tests."], "caution": "Some of these results are doubtful; see the notes after them.", "values": {"bulk_modulus_GPa": 36.9, "shear_modulus_GPa": 8.9, "young_modulus_GPa": 24.7, "poisson_ratio": 0.39, "elastically_stable": true, "elastic_constants_GPa": {"C11": 50.9, "C12": 41.9, "C13": 24.0, "C33": 53.0, "C44": 13.3, "C14": 1.8}, "density_g_per_cm3": 6.11, "hydrostatic_bulk_modulus_GPa": 36.6, "bulk_modulus_bounds_GPa": [36.6, 37.2], "shear_modulus_bounds_GPa": [7.3, 10.5], "universal_anisotropy_index": 2.3, "bulk_over_shear_modulus": 4.14, "young_moduli_along_x_y_z_GPa": [15.2, 15.2, 40.6], "linear_compressibilities_along_x_y_z_per_TPa": [7.7, 7.7, 11.9], "longitudinal_sound_speed_km_per_s": 2.83, "transverse_sound_speed_km_per_s": 1.21, "mean_sound_speed_km_per_s": 1.36, "debye_temperature_K": 160, "minimum_lattice_thermal_conductivity_W_per_m_K": 0.45}, "structure": {"cell": {"a": 5.749, "c": 22.287}, "sites": [["Tl", "6c", 0, 0, 0.2017], ["Sr", "3a", 0, 0, 0], ["Se", "6c", 0, 0, 0.3954], ["O", "6c", 0, 0, 0.3216], ["O", "18h", 0.1566, 0.8434, 0.5802]], "relaxed_in": "r²SCAN", "starting_structure": "a calculated one from the Materials Cloud three-dimensional crystals database, as copied in the data set Massive Atomic Diversity"}, "ground_state": {"method": "r²SCAN", "program": "dft", "energy_above_hull_meV_per_atom": 0, "magnetic_order": "none"}, "notes_on_the_results": {"notes": ["The crystal is so anisotropic that its polycrystal's shear modulus, and what follows from that, is only a rough guide."]}, "run_times": {"this_property": ["r²SCAN relaxation in a fixed cell for the elastic constants, 4 runs (13 atoms, 108 k-points): from 13 s to 17 s (both of those: 5 steps) on 16 vCPUs (AMD EPYC), summing to 58 s.", "r²SCAN relaxation in a fixed cell for the elastic constants (13 atoms, 108 k-points, 1 step): 11 s on 4 vCPUs (AMD EPYC).", "Together these used 16 vCPU-minutes."]}}